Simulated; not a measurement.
{"material": "amorphous Al₀.₈Ca₀.₂O₁.₂N₀.₁₃ on GaN", "family": "amorphous insulators on GaN and silicon carbide", "design": {"channel": "GaN", "host": "Al", "guest": "Ca", "share": 0.2, "nitrogen": 0.1}, "what": "one periodic stack of amorphous Al₀.₈Ca₀.₂O₁.₂N₀.₁₃ and GaN(0001), with two interfaces", "formula": "Al44Ca11Ga120H18N128O74", "method": "Quenched from the melt with the learned potential PET-MAD, and partly relaxed in r²SCAN with the channel's inner planes held. The barriers use this stack's line-up, HSE06 edges for the channel, and dielectric-dependent PBE0 edges for the vibrating glass. The channel is two mirrored halves, whose backs are capped with hydrogen and face each other across a gap.", "check_against_measurements": {"summary": "Barriers for holes were compared with 18 photoemission values from three groups, mostly of simple oxides on GaN. A change of insulator within one group's values was 0.63 eV off, against 1.03 eV for predicting no change, but among the metal oxides alone it was hardly better than predicting no change. Barriers for electrons failed the same check (1.6 eV off, no better than no change), and oxynitrides, the interface's own dipole and the other properties are unchecked.", "properties": {"barrier for holes": {"bar": "missed, with an error in a change of 0.63 eV, where 0.5 was allowed and predicting no change gives 1.03", "least_change_taken_as_resolved": "0.65 eV"}}, "failed": {"barrier for electrons": "an error in a change of 1.63 eV, against a bar of 0.50 and 1.60 for predicting no change"}}, "known_limit": "Against 12 measured cases on GaN and SiC, ten of this method's conduction edges were within about 0.8 eV, as often high as low. MgO's was about 3 eV too low, and that of an oxide of Al and Ti 1.5 eV too high. So a change in the barrier for electrons between insulators was no better than predicting none.", "caveats": ["By our own rule, a cell is partly crystallised if its cations' strongest Bragg peak is over half a perfect crystal's. Glassy ones have 0.15 to 0.4 of it, and some lie between.", "The hybrid's gaps of these glasses can miss those of real films by about 2 eV either way. Silica's is 9.9 eV against a measured 8.9 (Afanas'ev and Stesmans, 2000), and MgO's barriers on GaN are 2.3 eV for holes and 0.1 for electrons, against a measured 1.2 and 2.8 (Supardan and colleagues, 2019)."], "against_photoemission": "This very pair wasn't compared. In the check's Al₂O₃ on GaN, the insulator's conduction edge over the channel's valence edge is 0.13 eV above the median of 3 series of measurements (whose values span 0.8 eV), and the barrier for holes is within 0.1 eV of the median of 2 series of measurements (whose values span 0.8 eV). Nitrogen moves the valence edge, and this design may miss by another amount.", "quench_ps": 13.8, "partly_crystallised": false, "strongest_bragg_peak_of_the_cations": 0.195, "barriers_ev": {"electrons": 1.874, "holes": 1.098}, "r2scan_gap_at_one_k_point_ev": 1.954, "largest_force_left_ev_angstrom": 0.051, "structure_from_learned_potential": {"lattice_angstrom": [[9.567, 5.524, 0.0], [-9.567, 5.524, 0.0], [0.0, 0.0, 47.042]], "sites_fractional": [["Ga", 0.9951, 0.4967, 0.5923], ["Ga", 0.161, 0.83, 0.596], ["Ga", 0.9969, 0.0021, 0.5984], ["Ga", 0.1673, 0.3319, 0.5967], ["Ga", 0.3283, 0.6612, 0.5958], ["Ga", 0.3293, 0.1616, 0.5964], ["Ga", 0.5016, 0.4984, 0.5971], ["Ga", 0.6647, 0.838, 0.5974], ["Ga", 0.4954, 0.9983, 0.5941], ["Ga", 0.6623, 0.3295, 0.5952], ["Ga", 0.8359, 0.6667, 0.5991], ["Ga", 0.8295, 0.1624, 0.5949], ["N", 0.1648, 0.6653, 0.5823], ["N", 0.3279, 0.996, 0.5821], ["N", 0.1654, 0.1666, 0.583], ["N", 0.333, 0.4978, 0.5833], ["N", 0.4944, 0.8293, 0.5827], ["N", 0.4965, 0.3293, 0.5825], ["N", 0.6677, 0.6695, 0.5853], ["N", 0.8312, 0.9979, 0.5826], ["N", 0.6636, 0.1632, 0.5817], ["N", 0.8267, 0.4979, 0.582], ["N", 0.9959, 0.8342, 0.5831], ["N", 0.0002, 0.3293, 0.5826], ["Ga", 0.1673, 0.6677, 0.5408], ["Ga", 0.3322, 0.9997, 0.5408], ["Ga", 0.1662, 0.1662, 0.5415], ["Ga", 0.3334, 0.4994, 0.5414], ["Ga", 0.4997, 0.8326, 0.5411], ["Ga", 0.4993, 0.3326, 0.5412], ["Ga", 0.6675, 0.6673, 0.5425], ["Ga", 0.8336, 0.9992, 0.5413], ["Ga", 0.6665, 0.1665, 0.5405], ["Ga", 0.8316, 0.5003, 0.5408], ["Ga", 0.9989, 0.8335, 0.5418], ["Ga", 0.0006, 0.3322, 0.5408], ["N", 0.0, 0.5, 0.5276], ["N", 0.1667, 0.8333, 0.5276], ["N", 0.0, 0.0, 0.5276], ["N", 0.1667, 0.3333, 0.5276], ["N", 0.3333, 0.6667, 0.5276], ["N", 0.3333, 0.1667, 0.5276], ["N", 0.5, 0.5, 0.5276], ["N", 0.6667, 0.8333, 0.5276], ["N", 0.5, 0.0, 0.5276], ["N", 0.6667, 0.3333, 0.5276], ["N", 0.8333, 0.6667, 0.5276], ["N", 0.8333, 0.1667, 0.5276], ["Ga", 0.0, 0.5, 0.486], ["Ga", 0.1667, 0.8333, 0.486], ["Ga", 0.0, 0.0, 0.486], ["Ga", 0.1667, 0.3333, 0.486], ["Ga", 0.3333, 0.6667, 0.486], ["Ga", 0.3333, 0.1667, 0.486], ["Ga", 0.5, 0.5, 0.486], ["Ga", 0.6667, 0.8333, 0.486], ["Ga", 0.5, 0.0, 0.486], ["Ga", 0.6667, 0.3333, 0.486], ["Ga", 0.8333, 0.6667, 0.486], ["Ga", 0.8333, 0.1667, 0.486], ["N", 0.1667, 0.6667, 0.4724], ["N", 0.3333, 1.0, 0.4724], ["N", 0.1667, 0.1667, 0.4724], ["N", 0.3333, 0.5, 0.4724], ["N", 0.5, 0.8333, 0.4724], ["N", 0.5, 0.3333, 0.4724], ["N", 0.6667, 0.6667, 0.4724], ["N", 0.8333, 1.0, 0.4724], ["N", 0.6667, 0.1667, 0.4724], ["N", 0.8333, 0.5, 0.4724], ["N", 0.0, 0.8333, 0.4724], ["N", 1.0, 0.3333, 0.4724], ["Ga", 0.1667, 0.6667, 0.4308], ["Ga", 0.3333, 1.0, 0.4308], ["Ga", 0.1667, 0.1667, 0.4308], ["Ga", 0.3333, 0.5, 0.4308], ["Ga", 0.5, 0.8333, 0.4308], ["Ga", 0.5, 0.3333, 0.4308], ["Ga", 0.6667, 0.6667, 0.4308], ["Ga", 0.8333, 1.0, 0.4308], ["Ga", 0.6667, 0.1667, 0.4308], ["Ga", 0.8333, 0.5, 0.4308], ["Ga", 0.0, 0.8333, 0.4308], ["Ga", 1.0, 0.3333, 0.4308], ["N", 0.0, 0.5, 0.4172], ["N", 0.1667, 0.8333, 0.4172], ["N", 0.0, 0.0, 0.4172], ["N", 0.1667, 0.3333, 0.4172], ["N", 0.3333, 0.6667, 0.4172], ["N", 0.3333, 0.1667, 0.4172], ["N", 0.5, 0.5, 0.4172], ["N", 0.6667, 0.8333, 0.4172], ["N", 0.5, 0.0, 0.4172], ["N", 0.6667, 0.3333, 0.4172], ["N", 0.8333, 0.6667, 0.4172], ["N", 0.8333, 0.1667, 0.4172], ["Ga", 0.0, 0.5, 0.3756], ["Ga", 0.1667, 0.8333, 0.3756], ["Ga", 0.0, 0.0, 0.3756], ["Ga", 0.1667, 0.3333, 0.3756], ["Ga", 0.3333, 0.6667, 0.3756], ["Ga", 0.3333, 0.1667, 0.3756], ["Ga", 0.5, 0.5, 0.3756], ["Ga", 0.6667, 0.8333, 0.3756], ["Ga", 0.5, 0.0, 0.3756], ["Ga", 0.6667, 0.3333, 0.3756], ["Ga", 0.8333, 0.6667, 0.3756], ["Ga", 0.8333, 0.1667, 0.3756], ["N", 0.1667, 0.6667, 0.362], ["N", 0.3333, 1.0, 0.362], ["N", 0.1667, 0.1667, 0.362], ["N", 0.3333, 0.5, 0.362], ["N", 0.5, 0.8333, 0.362], ["N", 0.5, 0.3333, 0.362], ["N", 0.6667, 0.6667, 0.362], ["N", 0.8333, 1.0, 0.362], ["N", 0.6667, 0.1667, 0.362], ["N", 0.8333, 0.5, 0.362], ["N", 0.0, 0.8333, 0.362], ["N", 1.0, 0.3333, 0.362], ["H", 0.3333, 1.0, 0.3403], ["H", 0.1667, 0.1667, 0.3403], ["H", 0.3333, 0.5, 0.3403], ["H", 0.5, 0.8333, 0.3403], ["H", 0.6667, 0.6667, 0.3403], ["H", 0.6667, 0.1667, 0.3403], ["H", 0.8333, 0.5, 0.3403], ["H", 0.0, 0.8333, 0.3403], ["H", 1.0, 0.3333, 0.3403], ["Ga", 0.0055, 0.4973, 0.9995], ["Ga", 0.1685, 0.8304, 0.0001], ["Ga", 0.0049, 0.9949, 0.0008], ["Ga", 0.173, 0.3324, 0.9982], ["Ga", 0.3374, 0.6686, 0.0003], ["Ga", 0.3401, 0.1639, 0.9985], ["Ga", 0.5043, 0.4989, 0.0011], ["Ga", 0.6759, 0.8364, 0.9983], ["Ga", 0.5036, 0.9943, 0.9991], ["Ga", 0.6709, 0.3304, 0.0015], ["Ga", 0.8368, 0.6635, 0.9997], ["Ga", 0.8391, 0.1663, 0.0012], ["N", 0.1694, 0.6648, 0.0143], ["N", 0.3366, 0.9969, 0.0131], ["N", 0.173, 0.1653, 0.0122], ["N", 0.3374, 0.4999, 0.0128], ["N", 0.5077, 0.832, 0.0131], ["N", 0.5031, 0.3317, 0.0139], ["N", 0.6705, 0.6671, 0.0128], ["N", 0.8394, 0.9986, 0.0142], ["N", 0.6698, 0.1638, 0.0137], ["N", 0.8379, 0.4971, 0.0134], ["N", 0.0012, 0.8282, 0.014], ["N", 0.0081, 0.3331, 0.0136], ["Ga", 0.1669, 0.6664, 0.0552], ["Ga", 0.3338, 0.9996, 0.0547], ["Ga", 0.1678, 0.1669, 0.0545], ["Ga", 0.3334, 0.4999, 0.0549], ["Ga", 0.5014, 0.8335, 0.0548], ["Ga", 0.4999, 0.3327, 0.0553], ["Ga", 0.6674, 0.6676, 0.0548], ["Ga", 0.8338, 0.9994, 0.0553], ["Ga", 0.6668, 0.1658, 0.0552], ["Ga", 0.8344, 0.4999, 0.0551], ["Ga", 0.0002, 0.8325, 0.0553], ["Ga", 0.0015, 0.3337, 0.055], ["N", 0.0, 0.5, 0.0688], ["N", 0.1667, 0.8333, 0.0688], ["N", 0.0, 0.0, 0.0688], ["N", 0.1667, 0.3333, 0.0688], ["N", 0.3333, 0.6667, 0.0688], ["N", 0.3333, 0.1667, 0.0688], ["N", 0.5, 0.5, 0.0688], ["N", 0.6667, 0.8333, 0.0688], ["N", 0.5, 0.0, 0.0688], ["N", 0.6667, 0.3333, 0.0688], ["N", 0.8333, 0.6667, 0.0688], ["N", 0.8333, 0.1667, 0.0688], ["Ga", 0.0, 0.5, 0.1104], ["Ga", 0.1667, 0.8333, 0.1104], ["Ga", 0.0, 0.0, 0.1104], ["Ga", 0.1667, 0.3333, 0.1104], ["Ga", 0.3333, 0.6667, 0.1104], ["Ga", 0.3333, 0.1667, 0.1104], ["Ga", 0.5, 0.5, 0.1104], ["Ga", 0.6667, 0.8333, 0.1104], ["Ga", 0.5, 0.0, 0.1104], ["Ga", 0.6667, 0.3333, 0.1104], ["Ga", 0.8333, 0.6667, 0.1104], ["Ga", 0.8333, 0.1667, 0.1104], ["N", 0.1667, 0.6667, 0.124], ["N", 0.3333, 1.0, 0.124], ["N", 0.1667, 0.1667, 0.124], ["N", 0.3333, 0.5, 0.124], ["N", 0.5, 0.8333, 0.124], ["N", 0.5, 0.3333, 0.124], ["N", 0.6667, 0.6667, 0.124], ["N", 0.8333, 1.0, 0.124], ["N", 0.6667, 0.1667, 0.124], ["N", 0.8333, 0.5, 0.124], ["N", 0.0, 0.8333, 0.124], ["N", 1.0, 0.3333, 0.124], ["Ga", 0.1667, 0.6667, 0.1656], ["Ga", 0.3333, 1.0, 0.1656], ["Ga", 0.1667, 0.1667, 0.1656], ["Ga", 0.3333, 0.5, 0.1656], ["Ga", 0.5, 0.8333, 0.1656], ["Ga", 0.5, 0.3333, 0.1656], ["Ga", 0.6667, 0.6667, 0.1656], ["Ga", 0.8333, 1.0, 0.1656], ["Ga", 0.6667, 0.1667, 0.1656], ["Ga", 0.8333, 0.5, 0.1656], ["Ga", 0.0, 0.8333, 0.1656], ["Ga", 1.0, 0.3333, 0.1656], ["N", 0.0, 0.5, 0.1792], ["N", 0.1667, 0.8333, 0.1792], ["N", 0.0, 0.0, 0.1792], ["N", 0.1667, 0.3333, 0.1792], ["N", 0.3333, 0.6667, 0.1792], ["N", 0.3333, 0.1667, 0.1792], ["N", 0.5, 0.5, 0.1792], ["N", 0.6667, 0.8333, 0.1792], ["N", 0.5, 0.0, 0.1792], ["N", 0.6667, 0.3333, 0.1792], ["N", 0.8333, 0.6667, 0.1792], ["N", 0.8333, 0.1667, 0.1792], ["Ga", 0.0, 0.5, 0.2208], ["Ga", 0.1667, 0.8333, 0.2208], ["Ga", 0.0, 0.0, 0.2208], ["Ga", 0.1667, 0.3333, 0.2208], ["Ga", 0.3333, 0.6667, 0.2208], ["Ga", 0.3333, 0.1667, 0.2208], ["Ga", 0.5, 0.5, 0.2208], ["Ga", 0.6667, 0.8333, 0.2208], ["Ga", 0.5, 0.0, 0.2208], ["Ga", 0.6667, 0.3333, 0.2208], ["Ga", 0.8333, 0.6667, 0.2208], ["Ga", 0.8333, 0.1667, 0.2208], ["N", 0.1667, 0.6667, 0.2344], ["N", 0.3333, 1.0, 0.2344], ["N", 0.1667, 0.1667, 0.2344], ["N", 0.3333, 0.5, 0.2344], ["N", 0.5, 0.8333, 0.2344], ["N", 0.5, 0.3333, 0.2344], ["N", 0.6667, 0.6667, 0.2344], ["N", 0.8333, 1.0, 0.2344], ["N", 0.6667, 0.1667, 0.2344], ["N", 0.8333, 0.5, 0.2344], ["N", 0.0, 0.8333, 0.2344], ["N", 1.0, 0.3333, 0.2344], ["H", 0.3333, 1.0, 0.2561], ["H", 0.1667, 0.1667, 0.2561], ["H", 0.3333, 0.5, 0.2561], ["H", 0.5, 0.8333, 0.2561], ["H", 0.6667, 0.6667, 0.2561], ["H", 0.6667, 0.1667, 0.2561], ["H", 0.8333, 0.5, 0.2561], ["H", 0.0, 0.8333, 0.2561], ["H", 1.0, 0.3333, 0.2561], ["Ca", 0.8947, 0.0248, 0.8748], ["O", 0.3306, 0.6878, 0.9616], ["O", 0.0671, 0.254, 0.8237], ["Ca", 0.1813, 0.1154, 0.9302], ["O", 0.4975, 0.1762, 0.6866], ["N", 0.013, 0.0263, 0.6382], ["O", 0.3859, 0.5772, 0.9169], ["Al", 0.9958, 0.6348, 0.6529], ["O", 0.7084, 0.0353, 0.8452], ["Al", 0.9281, 0.4313, 0.7548], ["O", 0.116, 0.4094, 0.8815], ["Al", 0.6339, 0.3287, 0.8926], ["Al", 0.6675, 0.4863, 0.9478], ["O", 0.3346, 0.8671, 0.8082], ["O", 0.3267, 0.7935, 0.7247], ["O", 0.7364, 0.1941, 0.6816], ["Al", 0.5785, 0.875, 0.8603], ["O", 0.5589, 0.1648, 0.9114], ["O", 0.3115, 0.3098, 0.7364], ["Al", 0.2423, 0.813, 0.8906], ["O", 0.1379, 0.8257, 0.6354], ["Al", 0.7374, 0.7656, 0.7179], ["Al", 0.1817, 0.5106, 0.6606], ["O", 0.8064, 0.2821, 0.7311], ["O", 0.6414, 0.881, 0.635], ["O", 0.0001, 0.3455, 0.6696], ["Al", 0.2356, 0.9422, 0.7947], ["O", 0.6557, 0.2946, 0.6349], ["Al", 0.1636, 0.653, 0.7108], ["Al", 0.1417, 0.515, 0.7923], ["O", 0.1064, 0.2119, 0.6955], ["O", 0.0517, 0.1839, 0.7667], ["Ca", 0.7128, 0.6691, 0.874], ["N", 0.2472, 0.9792, 0.8961], ["O", 0.8519, 0.4672, 0.6768], ["O", 0.8647, 0.1649, 0.963], ["Al", 0.2327, 0.3023, 0.7699], ["Al", 0.4518, 0.2493, 0.7892], ["Al", 0.17, 0.6644, 0.9494], ["Al", 0.333, 0.9605, 0.7423], ["Al", 0.5165, 0.1555, 0.9482], ["O", 0.8137, 0.6342, 0.9605], ["O", 0.859, 0.0372, 0.6789], ["O", 0.2791, 0.2224, 0.799], ["Ca", 0.4894, 0.5501, 0.813], ["Al", 0.9015, 0.9039, 0.6683], ["O", 0.9287, 0.9886, 0.8249], ["Al", 0.3333, 0.2726, 0.8699], ["Al", 0.1549, 0.9863, 0.6494], ["O", 0.5428, 0.9068, 0.6804], ["Al", 0.346, 0.3247, 0.6493], ["N", 0.1759, 0.5677, 0.8298], ["N", 0.4828, 0.2442, 0.8665], ["O", 0.9143, 0.8824, 0.7287], ["O", 0.495, 0.4683, 0.6354], ["Ca", 0.9805, 0.7909, 0.932], ["Al", 0.6325, 0.3603, 0.8403], ["Al", 0.7146, 0.0341, 0.6622], ["Al", 0.3986, 0.2286, 0.7125], ["O", 0.6565, 0.8358, 0.8884], ["O", 0.0891, 0.6027, 0.7693], ["O", 0.6716, 0.4819, 0.9108], ["O", 0.4764, 0.9927, 0.6346], ["Ca", 0.5205, 0.8126, 0.9309], ["N", 0.4115, 0.8742, 0.8699], ["Al", 0.4921, 0.1518, 0.6501], ["O", 0.7061, 0.8676, 0.9588], ["Al", 0.9505, 0.2008, 0.7934], ["O", 0.5833, 0.2508, 0.8108], ["O", 0.8557, 0.6544, 0.6379], ["Ca", 0.001, 0.5287, 0.8673], ["Al", 0.4681, 0.8305, 0.6476], ["O", 0.1908, 0.343, 0.6392], ["Al", 0.2963, 0.4665, 0.8892], ["O", 0.9807, 0.488, 0.631], ["O", 0.6526, 0.3263, 0.9609], ["Al", 0.7588, 0.9504, 0.8186], ["Al", 0.2578, 0.3645, 0.7056], ["Al", 0.8668, 0.0186, 0.9491], ["O", 0.3652, 0.161, 0.9592], ["O", 0.2718, 0.5183, 0.6922], ["O", 0.0313, 0.5014, 0.9605], ["O", 0.9575, 0.1007, 0.9177], ["O", 0.0503, 0.7239, 0.7181], ["O", 0.778, 0.0581, 0.7889], ["Al", 0.6537, 0.4702, 0.7492], ["Al", 0.829, 0.3298, 0.65], ["O", 0.6038, 0.7885, 0.8278], ["Al", 0.0152, 0.6967, 0.7557], ["O", 0.1369, 0.639, 0.6732], ["O", 0.8229, 0.171, 0.6342], ["O", 0.2733, 0.0459, 0.7184], ["O", 0.7531, 0.7575, 0.6804], ["Al", 0.2704, 0.7588, 0.8375], ["O", 0.1443, 0.8012, 0.9615], ["O", 0.3137, 0.3243, 0.9074], ["O", 0.5351, 0.4239, 0.7777], ["O", 0.1602, 0.1269, 0.862], ["O", 0.5138, 0.4882, 0.9601], ["O", 0.6522, 0.5249, 0.8375], ["O", 0.0625, 0.919, 0.6818], ["O", 0.8388, 0.533, 0.7571], ["O", 0.9609, 0.3609, 0.7858], ["O", 0.6505, 0.8558, 0.7286], ["Al", 0.4288, 0.068, 0.8829], ["O", 0.5162, 0.0074, 0.9601], ["O", 0.1352, 0.7647, 0.8586], ["O", 0.1456, 0.669, 0.9122], ["O", 0.0426, 0.4784, 0.7232], ["O", 0.765, 0.3793, 0.8662], ["O", 0.9962, 0.9763, 0.9612], ["O", 0.3933, 0.0777, 0.775], ["O", 0.2649, 0.4665, 0.782], ["Al", 0.0197, 0.1884, 0.6625], ["Ca", 0.8943, 0.074, 0.7311], ["Al", 0.3632, 0.4393, 0.9396], ["Al", 0.1735, 0.4098, 0.8434], ["Al", 0.9089, 0.3703, 0.6994], ["Al", 0.084, 0.9058, 0.7204], ["O", 0.3318, 0.663, 0.6364], ["N", 0.3275, 0.1508, 0.638], ["Al", 0.5124, 0.8765, 0.7175], ["Al", 0.1169, 0.1109, 0.8238], ["O", 0.6584, 0.5891, 0.725], ["Ca", 0.6698, 0.5312, 0.6723], ["Ca", 0.015, 0.3242, 0.9326], ["O", 0.5689, 0.3042, 0.7308], ["O", 0.9484, 0.8423, 0.8815], ["O", 0.5273, 0.0322, 0.7328], ["O", 0.2053, 0.3396, 0.9584], ["N", 0.1433, 0.8799, 0.7614], ["Al", 0.6286, 0.1943, 0.7136], ["N", 0.3433, 0.4322, 0.8541], ["Al", 0.1174, 0.9294, 0.8643], ["O", 0.16, 0.9702, 0.8251], ["O", 0.387, 0.3424, 0.6856], ["Ca", 0.5675, 0.0491, 0.7995]]}, "structure_after_r2scan": {"lattice_angstrom": [[9.567, 5.524, 0.0], [-9.567, 5.524, 0.0], [0.0, 0.0, 47.042]], "sites_fractional": [["Ga", 0.9947, 0.4996, 0.5929], ["Ga", 0.1599, 0.8329, 0.5964], ["Ga", 0.9957, 0.0045, 0.5988], ["Ga", 0.1659, 0.3337, 0.597], ["Ga", 0.3273, 0.6639, 0.5961], ["Ga", 0.3282, 0.1645, 0.5967], ["Ga", 0.5005, 0.5009, 0.5972], ["Ga", 0.6636, 0.8412, 0.5978], ["Ga", 0.4944, 0.0013, 0.5945], ["Ga", 0.6619, 0.332, 0.5954], ["Ga", 0.8344, 0.669, 0.5991], ["Ga", 0.8292, 0.1655, 0.5954], ["N", 0.1639, 0.668, 0.5825], ["N", 0.327, 0.9987, 0.5823], ["N", 0.1644, 0.1688, 0.5829], ["N", 0.3317, 0.5003, 0.5834], ["N", 0.4933, 0.8321, 0.5829], ["N", 0.4961, 0.3318, 0.5826], ["N", 0.6665, 0.6722, 0.5854], ["N", 0.8301, 0.0008, 0.5828], ["N", 0.6631, 0.1655, 0.5819], ["N", 0.8262, 0.5, 0.5821], ["N", 0.995, 0.8364, 0.5831], ["N", 0.9995, 0.3322, 0.5828], ["Ga", 0.1672, 0.668, 0.541], ["Ga", 0.332, 0.9999, 0.541], ["Ga", 0.1661, 0.1666, 0.5416], ["Ga", 0.3331, 0.4997, 0.5416], ["Ga", 0.4995, 0.833, 0.5413], ["Ga", 0.4992, 0.3328, 0.5413], ["Ga", 0.6675, 0.6678, 0.5426], ["Ga", 0.8335, 0.9996, 0.5415], ["Ga", 0.6665, 0.1667, 0.5407], ["Ga", 0.8315, 0.5005, 0.541], ["Ga", 0.9987, 0.8339, 0.5419], ["Ga", 0.0005, 0.3326, 0.5411], ["N", 0.0, 0.5, 0.5276], ["N", 0.1667, 0.8333, 0.5276], ["N", 0.0, 0.0, 0.5276], ["N", 0.1667, 0.3333, 0.5276], ["N", 0.3333, 0.6667, 0.5276], ["N", 0.3333, 0.1667, 0.5276], ["N", 0.5, 0.5, 0.5276], ["N", 0.6667, 0.8333, 0.5276], ["N", 0.5, 0.0, 0.5276], ["N", 0.6667, 0.3333, 0.5276], ["N", 0.8333, 0.6667, 0.5276], ["N", 0.8333, 0.1667, 0.5276], ["Ga", 0.0, 0.5, 0.486], ["Ga", 0.1667, 0.8333, 0.486], ["Ga", 0.0, 0.0, 0.486], ["Ga", 0.1667, 0.3333, 0.486], ["Ga", 0.3333, 0.6667, 0.486], ["Ga", 0.3333, 0.1667, 0.486], ["Ga", 0.5, 0.5, 0.486], ["Ga", 0.6667, 0.8333, 0.486], ["Ga", 0.5, 0.0, 0.486], ["Ga", 0.6667, 0.3333, 0.486], ["Ga", 0.8333, 0.6667, 0.486], ["Ga", 0.8333, 0.1667, 0.486], ["N", 0.1667, 0.6667, 0.4724], ["N", 0.3333, 1.0, 0.4724], ["N", 0.1667, 0.1667, 0.4724], ["N", 0.3333, 0.5, 0.4724], ["N", 0.5, 0.8333, 0.4724], ["N", 0.5, 0.3333, 0.4724], ["N", 0.6667, 0.6667, 0.4724], ["N", 0.8333, 1.0, 0.4724], ["N", 0.6667, 0.1667, 0.4724], ["N", 0.8333, 0.5, 0.4724], ["N", 0.0, 0.8333, 0.4724], ["N", 1.0, 0.3333, 0.4724], ["Ga", 0.1667, 0.6667, 0.4308], ["Ga", 0.3333, 1.0, 0.4308], ["Ga", 0.1667, 0.1667, 0.4308], ["Ga", 0.3333, 0.5, 0.4308], ["Ga", 0.5, 0.8333, 0.4308], ["Ga", 0.5, 0.3333, 0.4308], ["Ga", 0.6667, 0.6667, 0.4308], ["Ga", 0.8333, 1.0, 0.4308], ["Ga", 0.6667, 0.1667, 0.4308], ["Ga", 0.8333, 0.5, 0.4308], ["Ga", 0.0, 0.8333, 0.4308], ["Ga", 1.0, 0.3333, 0.4308], ["N", 0.0, 0.5, 0.4172], ["N", 0.1667, 0.8333, 0.4172], ["N", 0.0, 0.0, 0.4172], ["N", 0.1667, 0.3333, 0.4172], ["N", 0.3333, 0.6667, 0.4172], ["N", 0.3333, 0.1667, 0.4172], ["N", 0.5, 0.5, 0.4172], ["N", 0.6667, 0.8333, 0.4172], ["N", 0.5, 0.0, 0.4172], ["N", 0.6667, 0.3333, 0.4172], ["N", 0.8333, 0.6667, 0.4172], ["N", 0.8333, 0.1667, 0.4172], ["Ga", 0.0, 0.5, 0.3756], ["Ga", 0.1667, 0.8333, 0.3756], ["Ga", 0.0, 0.0, 0.3756], ["Ga", 0.1667, 0.3333, 0.3756], ["Ga", 0.3333, 0.6667, 0.3756], ["Ga", 0.3333, 0.1667, 0.3756], ["Ga", 0.5, 0.5, 0.3756], ["Ga", 0.6667, 0.8333, 0.3756], ["Ga", 0.5, 0.0, 0.3756], ["Ga", 0.6667, 0.3333, 0.3756], ["Ga", 0.8333, 0.6667, 0.3756], ["Ga", 0.8333, 0.1667, 0.3756], ["N", 0.1667, 0.6667, 0.362], ["N", 0.3333, 1.0, 0.362], ["N", 0.1667, 0.1667, 0.362], ["N", 0.3333, 0.5, 0.362], ["N", 0.5, 0.8333, 0.362], ["N", 0.5, 0.3333, 0.362], ["N", 0.6667, 0.6667, 0.362], ["N", 0.8333, 1.0, 0.362], ["N", 0.6667, 0.1667, 0.362], ["N", 0.8333, 0.5, 0.362], ["N", 0.0, 0.8333, 0.362], ["N", 1.0, 0.3333, 0.362], ["H", 0.3333, 1.0, 0.3403], ["H", 0.1667, 0.1667, 0.3403], ["H", 0.3333, 0.5, 0.3403], ["H", 0.5, 0.8333, 0.3403], ["H", 0.6667, 0.6667, 0.3403], ["H", 0.6667, 0.1667, 0.3403], ["H", 0.8333, 0.5, 0.3403], ["H", 0.0, 0.8333, 0.3403], ["H", 1.0, 0.3333, 0.3403], ["Ga", 0.005, 0.4985, 0.9998], ["Ga", 0.1676, 0.8317, 0.0004], ["Ga", 0.0042, 0.9964, 0.0009], ["Ga", 0.1723, 0.334, 0.9985], ["Ga", 0.3362, 0.6706, 0.0004], ["Ga", 0.3391, 0.1652, 0.9987], ["Ga", 0.503, 0.5003, 0.0013], ["Ga", 0.6752, 0.8378, 0.9984], ["Ga", 0.5031, 0.9964, 0.9991], ["Ga", 0.67, 0.332, 0.0014], ["Ga", 0.8363, 0.6648, 0.9996], ["Ga", 0.8384, 0.168, 0.0014], ["N", 0.1686, 0.666, 0.0146], ["N", 0.3362, 0.9983, 0.0133], ["N", 0.1725, 0.1668, 0.0124], ["N", 0.3368, 0.5017, 0.0129], ["N", 0.5072, 0.8339, 0.0132], ["N", 0.5025, 0.3333, 0.014], ["N", 0.67, 0.6683, 0.0129], ["N", 0.8389, 0.0001, 0.0144], ["N", 0.6692, 0.1658, 0.0137], ["N", 0.8373, 0.4983, 0.0133], ["N", 0.0003, 0.8295, 0.0141], ["N", 0.0077, 0.3345, 0.0138], ["Ga", 0.1667, 0.6666, 0.0554], ["Ga", 0.3337, 0.9997, 0.0547], ["Ga", 0.1677, 0.1671, 0.0545], ["Ga", 0.3332, 0.5002, 0.0548], ["Ga", 0.5014, 0.8338, 0.0547], ["Ga", 0.4998, 0.3328, 0.0553], ["Ga", 0.6675, 0.6678, 0.0548], ["Ga", 0.8337, 0.9995, 0.0553], ["Ga", 0.6667, 0.1662, 0.0552], ["Ga", 0.8344, 0.5001, 0.055], ["Ga", 0.9999, 0.8326, 0.0553], ["Ga", 0.0016, 0.334, 0.055], ["N", 0.0, 0.5, 0.0688], ["N", 0.1667, 0.8333, 0.0688], ["N", 0.0, 0.0, 0.0688], ["N", 0.1667, 0.3333, 0.0688], ["N", 0.3333, 0.6667, 0.0688], ["N", 0.3333, 0.1667, 0.0688], ["N", 0.5, 0.5, 0.0688], ["N", 0.6667, 0.8333, 0.0688], ["N", 0.5, 0.0, 0.0688], ["N", 0.6667, 0.3333, 0.0688], ["N", 0.8333, 0.6667, 0.0688], ["N", 0.8333, 0.1667, 0.0688], ["Ga", 0.0, 0.5, 0.1104], ["Ga", 0.1667, 0.8333, 0.1104], ["Ga", 0.0, 0.0, 0.1104], ["Ga", 0.1667, 0.3333, 0.1104], ["Ga", 0.3333, 0.6667, 0.1104], ["Ga", 0.3333, 0.1667, 0.1104], ["Ga", 0.5, 0.5, 0.1104], ["Ga", 0.6667, 0.8333, 0.1104], ["Ga", 0.5, 0.0, 0.1104], ["Ga", 0.6667, 0.3333, 0.1104], ["Ga", 0.8333, 0.6667, 0.1104], ["Ga", 0.8333, 0.1667, 0.1104], ["N", 0.1667, 0.6667, 0.124], ["N", 0.3333, 1.0, 0.124], ["N", 0.1667, 0.1667, 0.124], ["N", 0.3333, 0.5, 0.124], ["N", 0.5, 0.8333, 0.124], ["N", 0.5, 0.3333, 0.124], ["N", 0.6667, 0.6667, 0.124], ["N", 0.8333, 1.0, 0.124], ["N", 0.6667, 0.1667, 0.124], ["N", 0.8333, 0.5, 0.124], ["N", 0.0, 0.8333, 0.124], ["N", 1.0, 0.3333, 0.124], ["Ga", 0.1667, 0.6667, 0.1656], ["Ga", 0.3333, 1.0, 0.1656], ["Ga", 0.1667, 0.1667, 0.1656], ["Ga", 0.3333, 0.5, 0.1656], ["Ga", 0.5, 0.8333, 0.1656], ["Ga", 0.5, 0.3333, 0.1656], ["Ga", 0.6667, 0.6667, 0.1656], ["Ga", 0.8333, 1.0, 0.1656], ["Ga", 0.6667, 0.1667, 0.1656], ["Ga", 0.8333, 0.5, 0.1656], ["Ga", 0.0, 0.8333, 0.1656], ["Ga", 1.0, 0.3333, 0.1656], ["N", 0.0, 0.5, 0.1792], ["N", 0.1667, 0.8333, 0.1792], ["N", 0.0, 0.0, 0.1792], ["N", 0.1667, 0.3333, 0.1792], ["N", 0.3333, 0.6667, 0.1792], ["N", 0.3333, 0.1667, 0.1792], ["N", 0.5, 0.5, 0.1792], ["N", 0.6667, 0.8333, 0.1792], ["N", 0.5, 0.0, 0.1792], ["N", 0.6667, 0.3333, 0.1792], ["N", 0.8333, 0.6667, 0.1792], ["N", 0.8333, 0.1667, 0.1792], ["Ga", 0.0, 0.5, 0.2208], ["Ga", 0.1667, 0.8333, 0.2208], ["Ga", 0.0, 0.0, 0.2208], ["Ga", 0.1667, 0.3333, 0.2208], ["Ga", 0.3333, 0.6667, 0.2208], ["Ga", 0.3333, 0.1667, 0.2208], ["Ga", 0.5, 0.5, 0.2208], ["Ga", 0.6667, 0.8333, 0.2208], ["Ga", 0.5, 0.0, 0.2208], ["Ga", 0.6667, 0.3333, 0.2208], ["Ga", 0.8333, 0.6667, 0.2208], ["Ga", 0.8333, 0.1667, 0.2208], ["N", 0.1667, 0.6667, 0.2344], ["N", 0.3333, 1.0, 0.2344], ["N", 0.1667, 0.1667, 0.2344], ["N", 0.3333, 0.5, 0.2344], ["N", 0.5, 0.8333, 0.2344], ["N", 0.5, 0.3333, 0.2344], ["N", 0.6667, 0.6667, 0.2344], ["N", 0.8333, 1.0, 0.2344], ["N", 0.6667, 0.1667, 0.2344], ["N", 0.8333, 0.5, 0.2344], ["N", 0.0, 0.8333, 0.2344], ["N", 1.0, 0.3333, 0.2344], ["H", 0.3333, 1.0, 0.2561], ["H", 0.1667, 0.1667, 0.2561], ["H", 0.3333, 0.5, 0.2561], ["H", 0.5, 0.8333, 0.2561], ["H", 0.6667, 0.6667, 0.2561], ["H", 0.6667, 0.1667, 0.2561], ["H", 0.8333, 0.5, 0.2561], ["H", 0.0, 0.8333, 0.2561], ["H", 1.0, 0.3333, 0.2561], ["Ca", 0.8899, 0.029, 0.8755], ["O", 0.3281, 0.693, 0.962], ["O", 0.0605, 0.2592, 0.8241], ["Ca", 0.1781, 0.1196, 0.93], ["O", 0.4971, 0.1866, 0.6868], ["N", 0.0111, 0.0318, 0.6385], ["O", 0.3805, 0.5812, 0.9175], ["Al", 0.9924, 0.6405, 0.6532], ["O", 0.709, 0.0435, 0.8476], ["Al", 0.9267, 0.4448, 0.7553], ["O", 0.111, 0.415, 0.8822], ["Al", 0.6259, 0.3333, 0.8924], ["Al", 0.6635, 0.4895, 0.9479], ["O", 0.3284, 0.8751, 0.8089], ["O", 0.3243, 0.8047, 0.7255], ["O", 0.7341, 0.2012, 0.6817], ["Al", 0.5739, 0.8819, 0.8613], ["O", 0.5549, 0.1695, 0.9112], ["O", 0.3087, 0.3198, 0.7367], ["Al", 0.2373, 0.8189, 0.8909], ["O", 0.1351, 0.8307, 0.6356], ["Al", 0.7353, 0.776, 0.7178], ["Al", 0.1802, 0.5225, 0.6614], ["O", 0.8058, 0.2955, 0.7312], ["O", 0.64, 0.8883, 0.6351], ["O", 0.0002, 0.3562, 0.6706], ["Al", 0.2314, 0.9518, 0.7952], ["O", 0.6555, 0.2994, 0.635], ["Al", 0.1602, 0.6675, 0.7117], ["Al", 0.1389, 0.5265, 0.7929], ["O", 0.1071, 0.2212, 0.695], ["O", 0.0461, 0.1964, 0.7666], ["Ca", 0.7085, 0.6737, 0.8751], ["N", 0.2426, 0.985, 0.8966], ["O", 0.8507, 0.4759, 0.6771], ["O", 0.8643, 0.1674, 0.9635], ["Al", 0.2281, 0.3118, 0.7701], ["Al", 0.4483, 0.2595, 0.7891], ["Al", 0.1668, 0.6669, 0.9495], ["Al", 0.332, 0.9724, 0.743], ["Al", 0.5129, 0.1584, 0.948], ["O", 0.8114, 0.6362, 0.9606], ["O", 0.8591, 0.0477, 0.6793], ["O", 0.2735, 0.2289, 0.7988], ["Ca", 0.4839, 0.5608, 0.8133], ["Al", 0.903, 0.9156, 0.6694], ["O", 0.9223, 0.9915, 0.8259], ["Al", 0.3272, 0.2781, 0.8697], ["Al", 0.153, 0.9918, 0.6497], ["O", 0.5414, 0.9138, 0.6807], ["Al", 0.3428, 0.3295, 0.6496], ["N", 0.1713, 0.5746, 0.8307], ["N", 0.476, 0.2485, 0.8665], ["O", 0.9123, 0.8954, 0.7284], ["O", 0.4916, 0.472, 0.6354], ["Ca", 0.9802, 0.7936, 0.9317], ["Al", 0.6259, 0.3693, 0.8405], ["Al", 0.7136, 0.0417, 0.6626], ["Al", 0.3982, 0.2385, 0.7127], ["O", 0.6495, 0.8382, 0.8892], ["O", 0.0864, 0.6158, 0.7704], ["O", 0.6625, 0.485, 0.911], ["O", 0.4756, 0.9993, 0.6349], ["Ca", 0.5174, 0.817, 0.9311], ["N", 0.4066, 0.8808, 0.8704], ["Al", 0.4916, 0.1588, 0.6506], ["O", 0.7032, 0.8701, 0.9591], ["Al", 0.9461, 0.2131, 0.7935], ["O", 0.5795, 0.2615, 0.8109], ["O", 0.8523, 0.6569, 0.6377], ["Ca", 0.9957, 0.5341, 0.8677], ["Al", 0.467, 0.8373, 0.648], ["O", 0.187, 0.3453, 0.639], ["Al", 0.2918, 0.4722, 0.8895], ["O", 0.982, 0.495, 0.6315], ["O", 0.6485, 0.3293, 0.961], ["Al", 0.7549, 0.9609, 0.8197], ["Al", 0.2575, 0.3734, 0.7055], ["Al", 0.8645, 0.0204, 0.9493], ["O", 0.3617, 0.1623, 0.9594], ["O", 0.2744, 0.5269, 0.6917], ["O", 0.031, 0.5028, 0.9609], ["O", 0.9545, 0.1038, 0.9181], ["O", 0.0465, 0.7353, 0.719], ["O", 0.7734, 0.0708, 0.7906], ["Al", 0.6511, 0.4812, 0.7494], ["Al", 0.8284, 0.3365, 0.6507], ["O", 0.5952, 0.8003, 0.828], ["Al", 0.0123, 0.71, 0.7566], ["O", 0.1346, 0.6491, 0.6741], ["O", 0.827, 0.1793, 0.6348], ["O", 0.2726, 0.0577, 0.719], ["O", 0.753, 0.7682, 0.6803], ["Al", 0.2657, 0.7654, 0.838], ["O", 0.1404, 0.8021, 0.9621], ["O", 0.3106, 0.3296, 0.9076], ["O", 0.5319, 0.4348, 0.7779], ["O", 0.1535, 0.1328, 0.8626], ["O", 0.5102, 0.4911, 0.9604], ["O", 0.6429, 0.5326, 0.8384], ["O", 0.0634, 0.9282, 0.6823], ["O", 0.8362, 0.5452, 0.7577], ["O", 0.9572, 0.3733, 0.7864], ["O", 0.6478, 0.865, 0.729], ["Al", 0.4232, 0.0727, 0.8829], ["O", 0.5152, 0.0118, 0.9602], ["O", 0.1302, 0.7703, 0.8592], ["O", 0.1389, 0.675, 0.9126], ["O", 0.0436, 0.492, 0.7239], ["O", 0.7586, 0.388, 0.8664], ["O", 0.9939, 0.9785, 0.9615], ["O", 0.3915, 0.0867, 0.7756], ["O", 0.26, 0.4749, 0.7828], ["Al", 0.0187, 0.1987, 0.6623], ["Ca", 0.8918, 0.0856, 0.731], ["Al", 0.3601, 0.4429, 0.9397], ["Al", 0.1678, 0.4154, 0.8437], ["Al", 0.9107, 0.3838, 0.7001], ["Al", 0.0829, 0.9179, 0.7212], ["O", 0.3289, 0.6702, 0.6368], ["N", 0.326, 0.1561, 0.6383], ["Al", 0.5101, 0.8867, 0.7179], ["Al", 0.1098, 0.1162, 0.8243], ["O", 0.6578, 0.5992, 0.7246], ["Ca", 0.6668, 0.541, 0.6728], ["Ca", 0.0125, 0.3261, 0.9324], ["O", 0.5674, 0.3147, 0.7312], ["O", 0.9443, 0.8473, 0.8826], ["O", 0.5265, 0.0433, 0.7328], ["O", 0.2035, 0.3422, 0.9588], ["N", 0.1398, 0.8934, 0.7618], ["Al", 0.6282, 0.2055, 0.7138], ["N", 0.3374, 0.4378, 0.8545], ["Al", 0.1123, 0.9355, 0.8648], ["O", 0.1553, 0.9775, 0.8258], ["O", 0.3865, 0.3507, 0.6858], ["Ca", 0.5614, 0.057, 0.8011]]}, "definitions": "The barrier for holes is the channel's valence edge less the insulator's, and that for electrons is the insulator's conduction edge less the channel's. By our own rule, the glass's valence edge passes over one filled level for every 20 anions, which in oxides usually puts it 0.2 to 0.7 eV under the highest, and with nitrogen can put it further. Its conduction edge passes over up to as many empty levels that are spread over fewer than ten atoms.", "run_times": ["r²SCAN and HSE06 on the channel's crystal (4 atoms): 11 s on 16 vCPUs (Intel Xeon).", "melt, quench and vibrations of the glass with PET-MAD, 6 runs (126 atoms): 2,311 to 3,061 s each on 4 vCPUs (AMD EPYC).", "r²SCAN relaxation of the glass in the DFT code, 6 runs (126 atoms): 207 to 942 s each on 16 vCPUs (Intel Xeon).", "levels of the glass in the DFT code, once with HSE06 and twice with dielectric-dependent PBE0, 6 runs (126 atoms): 254 to 383 s each on 16 vCPUs (Intel Xeon).", "melt and quench of the insulator on the channel with PET-MAD, 10 runs (305 atoms): 667 to 3,592 s each on 16 vCPUs (AMD EPYC, Intel Xeon).", "r²SCAN relaxation of the stack in the DFT code, 10 runs (395 atoms): 414 to 1,340 s each on 16 vCPUs (Intel Xeon)."]}